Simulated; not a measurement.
{"formula": "BiFeO3", "space_group": "R3c", "property": "relaxed structure and ground state", "method": {"name": "PBE+D3", "program": "dft", "in_general": "The crystal is relaxed with density functional theory in a plane-wave PAW code, using PBE+D3, with spin. That is PBE, a GGA functional, with the D3(BJ) correction for dispersion forces. DFT starts from a learned potential's guess (PET-MAD or PET-OMat) where that lies near the starting structure, and from the starting structure too where the guess goes far. A few collinear magnetic orders are tried wherever a moment survives, and the relaxation keeps the starting symmetry unless such an order lowers it. All this is at 0 K, for perfectly ordered crystals, without zero-point energy, spin–orbit coupling or a Hubbard U.", "caveats": ["Spin–orbit coupling, which is left out, may narrow or close this gap. In our tests on 266 insulators with bismuth, pooled over methods from PBE and r²SCAN to hybrids and G₀W₀, it took 0.45 eV off the gap in the median, and up to 1.7."]}, "caution": "Some of these results are doubtful; see the notes after them.", "values": {"volume_Å3_per_atom": 12.42, "density_g_per_cm3": 8.37, "formation_energy_eV_per_atom": -1.276, "band_gap_eV": 0.99, "least_direct_gap_eV": 0.99, "magnetic_order": "antiferromagnetic", "net_spin_moment_μB_per_formula_unit": 0.0, "largest_atomic_spin_moment_μB": 3.46}, "structure": {"cell": {"a": 5.585, "c": 13.791}, "sites": [["Bi", "6a", 0, 0, 0], ["Fe", "6a", 0, 0, 0.2261], ["O", "18b", 0.1012, 0.3499, 0.2891]], "relaxed_in": "PBE+D3", "starting_structure": "a measured one from the Crystallography Open Database", "before_relaxation": {"space_group": "R3c", "cell": {"a": 5.579, "c": 13.869}, "sites": [["Bi", "6a", 0, 0, 0], ["Fe", "6a", 0, 0, 0.2202], ["O", "18b", 0.1136, 0.3514, 0.2852]]}}, "measured": ["Measured at 298 K: a = 5.579 Å and c = 13.869 Å (Palewicz et al., Acta Crystallographica B, 2007; COD 2102909). The relaxed volume is 0.3% smaller. In the measured cell, the relaxed fractional coordinates put every atom within 0.07 Å of its measured place."], "notes_on_the_results": {"notes": ["Relaxed BiFeO₃: space group R3c, 10 atoms in the primitive cell, 12.42 Å³ per atom, 8.37 g/cm³", "Neighbours: Bi has 6 O (3 at 2.32 and 3 at 2.46 Å). Fe has 6 O (3 at 1.95 and 3 at 2.14 Å) [FeO₆ octahedron, angles 80 to 102°]. O has 2 Fe at 1.95 and 2.14 Å and 2 Bi at 2.32 and 2.46 Å. The shortest Bi–Fe distance is 3.12 Å, Bi–Bi 3.96 Å and Fe–Fe 3.96 Å.", "Formation energy: −1.276 eV per atom, from rhombohedral Bi (space group R-3m), ferromagnetic bcc Fe (space group Im-3m) and O₂ molecules.", "Magnetism: antiferromagnetic, with no net moment. Spins are opposed in all of the Fe–Fe pairs at 3.96 Å and in none at 5.58 Å. The spins form alternating (001) layers, 2.3 Å apart. The pairs that O bridges at over 140° are Fe–O–Fe at 3.96 Å (152°), all opposed. The moments within atomic spheres, whose radii are about 0.4 of each atom's shortest bond and so grow with it, are Fe ±3.46, O ±0.07 μB.", "This is the lowest state found from 22 collinear starts. On one structure close to the final one, rougher runs with fewer k-points give the states these energies in meV per Fe, by the share of Fe–Fe pairs that are opposed: this order (all at 3.96 Å), −398; 2/3 at 3.96 Å, −287; half at 3.96 Å, −218; 1/3 at 3.96 Å, −155; parallel, 0. With each relaxed and with the full k-points, this state lies 323 meV per Fe below parallel spins. In the list, the states at −155 and 0 are metals.", "The starting symmetry leaves electrons in a partly filled degenerate level, which this order's lower symmetry splits. Parallel spins weren't found with it split alike, so the difference between the two isn't a coupling of spins alone, and isn't counted as one.", "Band gap (PBE+D3): 0.99 eV, direct, at a point near k = (0, 0, 1.29). Spin–orbit coupling, which is left out, may narrow or close this gap. In our tests on 266 insulators with bismuth, pooled over methods from PBE and r²SCAN to hybrids and G₀W₀, it took 0.45 eV off the gap in the median, and up to 1.7. Here k is in the reciprocal axes of the conventional cell."]}, "run_times": {"this_calculation": ["PBE+D3 single point, 25 runs: from 6 s (10 atoms, 196 k-points, light settings) to 27 s (10 atoms, 9×9×9 k-mesh, spin-polarised) on 4 vCPUs (Intel Xeon), summing to 4.9 min.", "PBE+D3 single point, 5 runs (20 atoms, 108 k-points, spin-polarised, light settings): 6 to 16 s each on 16 vCPUs, summing to 56 s.", "PBE+D3 relaxation, 3 runs (10 atoms, spin-polarised): from 12 s (196 k-points, 7 steps) to 32 s (7×7×7 k-mesh, 22 steps) on 16 vCPUs, summing to 60 s.", "PBE+D3 single point with band energies (10 atoms, 7×7×7 k-mesh, bands at 175 k-points, spin-polarised): 18 s on 16 vCPUs (AMD EPYC).", "PBE+D3 single point with band energies, 2 runs (10 atoms, 7×7×7 k-mesh, spin-polarised): 17 s (bands at 19 k-points) and 18 s (bands at 29 k-points) on 4 vCPUs (Intel Xeon).", "s-dftd3, D3 dispersion energies at several volumes (10 atoms): 1 s on 4 vCPUs (AMD EPYC).", "Together these used 58 vCPU-minutes."]}}